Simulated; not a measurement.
{"formula": "NaAlSi", "space_group": "P4/nmm", "property": "orbital make-up of the electronic states", "method": {"name": "r²SCAN, with Löwdin's projections of the states", "program": "our DFT code", "known_error": "In our tests on 61 crystals, our DFT code and VASP agreed within 0.05 eV on a centre and 1 point on a share nine times in ten, but another choice of orbitals often changes a share by 10 to 60% of itself, and typically moves a centre by 0.1 eV, or by 0.3 for an early metal's d and 0.7 for a metal's p."}, "notes": ["Our DFT code projects the states on free atoms' orbitals, made orthogonal by Löwdin's method, and our own script averages over energy, so counts and shares are approximate.", "A shell's centre is the mean energy of the middle 80% of its filled states, over all its element's atoms, and its marks are the means around their 10% and 90% points. Its count includes its share of the bonds, so a formally empty shell has one too.", "Energies are from the Fermi level, and states are counted down to −17 eV. A shell may have gaps between its marks, so its centre is a mean and needn't be a level. Weight in a distant band can pull a mark far out, and the centre too.", "Densities of states are of both spins, and are converged to about 5%, except beside narrow peaks and in dips. Those at the Fermi level are averaged over about 0.1 eV, so beside a steep edge they take in its tail.", "The rest of the states lies in shells that aren't named, such as most elements' outer s, or in no orbital, as between the atoms. Most metals' empty p shells aren't projected on, so their neighbours' counts and shares take in part of that weight."], "caution": "The crystal's structure or ground state is in some doubt; see the notes after the results.", "structure": {"origin_choice": 2, "cell": {"a": 4.107, "c": 7.325}, "sites": [["Na", "2c", 0.25, 0.25, 0.3628], ["Al", "2a", 0.75, 0.25, 0], ["Si", "2c", 0.25, 0.25, 0.7918]], "relaxed_in": "r²SCAN", "starting_structure": "a measured one from the Crystallography Open Database"}, "values": {"filled_shells": {"Al 3p": {"electrons_per_atom": 2.0, "centre_eV": -4.86, "lower_mark_eV": -9.2, "upper_mark_eV": -1.5}, "Si 3p": {"electrons_per_atom": 3.4, "centre_eV": -2.55, "lower_mark_eV": -5.5, "upper_mark_eV": -0.7}}, "states_at_the_fermi_level_per_eV_per_atom": 0.13, "mean_states_per_eV_per_atom_in_ranges_from_the_fermi_level": {"−1.5 to 0 eV": 0.3, "−0.3 to 0 eV": 0.16, "0 to 0.3 eV": 0.049, "0 to 1.5 eV": 0.19}, "shares_at_the_fermi_level_percent": {"Si 3p": 73, "Al 3p": 6, "the rest": 21}, "states_at_the_fermi_level_per_eV_per_atom_of_its_element": {"Al 3p": 0.021, "Si 3p": 0.28}}, "ground_state": {"method": "r²SCAN", "program": "our DFT code", "energy_above_hull_meV_per_atom": 0, "magnetic_order": "none"}, "notes_on_the_results": {"notes": ["Within 1.5 eV of the Fermi level the density of states, per eV and atom and averaged over about 0.1 eV, is highest (0.49) at −1.20 eV. Within 1.5 eV of the Fermi level it is lowest (0.042) at +0.25 eV.", "The remaining notes are on the crystal's structure and ground state.", "The ground state's bands, in r²SCAN, touch or overlap only slightly, and that functional can close a real gap."]}, "run_times": {"this_property": ["Our DFT code, r²SCAN single point with density of states (6 atoms, 405 k-points, 2,304-point k-mesh for the density of states): 16 s on 4 vCPUs (AMD EPYC)."]}}